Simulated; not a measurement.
{"formula": "La6FeTe2", "space_group": "P-62m", "property": "magnetic ground state among collinear orders", "method": {"name": "r²SCAN+rVV10", "program": "dft", "known_error": "On metals of V to Ni other than oxides and halides in our tests, it told rightly whether a magnet has a net moment or is an antiferromagnet in 82 of 96, made strong magnets' net moments 14% too large on average, and gave moments to 13 of 22 that have no magnetic order. Its competing phases and elements may have used any of our builds. Put on one zero, their energies agreed within 0.13 meV per atom in nine of ten, but about one magnetic run in fifty ended in another state."}, "notes": ["The moments are spins alone, and a site's is that within a sphere whose radius is about 0.4 of its atom's shortest bond.", "A label such as La1 counts that element's sites, in the structure's order.", "The values with spin–orbit coupling rest on a further run, with no atom moved and the spins started along c. All the others leave it out.", "Plain r²SCAN's moments in the antiferromagnetic metals that we tested were about right where the measured ones are large, but 1 to 2 μB too high where those are about 2 μB or less. Plain r²SCAN also gives moments, small or large, to many metals that have no magnetic order.", "r²SCAN puts the magnetic metals Cr, Fe and Co too low in energy beside many of their compounds, so this crystal's energy above the hull may be too high."], "caution": "Some of these results are doubtful; see the notes after them.", "structure": {"cell": {"a": 8.794, "c": 4.137}, "sites": [["La", "3f", 0.417, 0, 0], ["La", "3g", 0.7613, 0, 0.5], ["Fe", "1a", 0, 0, 0], ["Te", "2d", "1/3", "2/3", 0.5]], "relaxed_in": "r²SCAN+rVV10", "starting_structure": "a calculated one from the Alexandria database"}, "values": {"magnetic_order": "antiferromagnetic", "kind_of_order_is_decided_in_this_method": true, "net_moment_μB_per_formula_unit": 0.0, "site_moments_μB": {"La1": [0.16, -0.16, 0.07, -0.07], "La2": [0.27, -0.27, 0.2, -0.2], "Fe": [2.54, -2.54]}, "with_spin_orbit": {"sizes_of_spin_moments_μB": {"La": {"from": 0.06, "to": 0.28}, "Fe": 2.54}}, "without_it_on_the_same_k_points": {"sizes_of_spin_moments_μB": {"La": {"from": 0.06, "to": 0.28}, "Fe": 2.54}}, "list_of_orders": [{"order": "the ground state's order (spins opposed in none of the Fe–Fe pairs at 4.14 Å and 2/3 at 8.78 Å)", "energy_meV_per_magnetic_atom": -43}, {"order": "parallel spins on Fe", "energy_meV_per_magnetic_atom": 0}, {"order": "spins opposed in all of the Fe–Fe pairs at 4.14 Å and 2/3 at 8.78 Å", "energy_meV_per_magnetic_atom": 19.1}, {"order": "spins opposed in all of the Fe–Fe pairs at 4.14 Å and none at 8.78 Å", "energy_meV_per_magnetic_atom": 55}]}, "ground_state": {"method": "r²SCAN+rVV10", "program": "dft", "energy_above_hull_meV_per_atom": 75}, "notes_on_the_results": {"notes": ["By their coarse meshes of k-points, the list's energies can be several meV off.", "Spins are parallel out to 8.27 Å, and opposed in 2/3 of the Fe–Fe pairs at 8.79 Å and in 2/3 at 9.72 Å. The spins form alternating (100) layers, 7.6 Å apart. The pairs that Te bridges at over 140° are La–Te–La at 6.41 Å (142°), all opposed.", "This is the lowest state found from five collinear starts. The list's distances and energies, per Fe, are from rougher runs with fewer k-points, on the structure relaxed from parallel spins. With the two compared states relaxed and with the full k-points, this state lies 45 meV per Fe below the state whose large Fe spins are parallel. The list leaves out the state without moments, which lies at +508.", "By our own fit to the orders' energies, the couplings compete. So a non-collinear order, which this search leaves out, is likely to be lower.", "In its magnetic order, a distortion strains the crystal by up to 0.4%, which is averaged out in the structure that is given."]}}